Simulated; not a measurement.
{"formula": "YVSe4", "space_group": "P-1", "property": "relaxed structure and formation energy", "method": {"name": "r²SCAN+rVV10", "program": "dft", "known_error": "On layered crystals in our tests, it missed measured formation enthalpies by 0.08 eV per atom and volumes by 1.9% on average. Its competing phases and elements may have used any of our builds. Put on one zero, their energies agreed within 0.13 meV per atom in nine of ten, but about one magnetic run in fifty ended in another state."}, "notes": ["The hull is built from a list of measured and predicted phases of these elements, in the same method. Most of those were relaxed by a learned potential and then loosely by DFT, which in a few left the potential's cell as it was.", "In our tests the cohesive energies of 22 transition metals missed by 0.4 eV per atom on average, and a compound carries its elements' errors in proportion.", "A label such as Se1 counts that element's sites, in the structure's order.", "Our list of phases has no other structure of this formula, so none was compared.", "The gap in r²SCAN+rVV10 is typically 20 to 30% too narrow, by our tests."], "values": {"formation_energy_eV_per_atom": -1.238, "energy_above_hull_meV_per_atom": 119, "cohesive_energy_eV_per_atom": 4.59, "band_gap_eV": 1.13, "gap_is_direct": false, "least_direct_gap_eV": 1.26, "density_g_per_cm3": 4.58, "volume_Å3_per_atom": 27.52, "magnetic_order": "none", "dimensions_of_bonding": 2, "is_polar": false, "nearest_neighbours_Å": {"V–Se": 2.23, "Y–Se": 2.85}, "neighbours": {"Y": "7 Se at 2.85 to 3.03 Å and 2 V at 3.47 and 3.51 Å", "V": "4 Se at 2.23 to 2.29 Å and 2 Y at 3.47 and 3.51 Å [VSe₄ tetrahedron, angles 102 to 113°]", "Se1": "1 V at 2.28 Å and 2 Y at 2.88 and 3.00 Å", "Se2": "1 V at 2.29 Å and 2 Y at 2.94 and 2.96 Å", "Se3": "1 V at 2.27 Å and 2 Y at 2.94 and 3.03 Å", "Se4": "1 V at 2.23 Å and 1 Y at 2.85 Å"}, "lowest_mixture_of_other_formulas": [{"formula": "Y8Se15", "space_group": "Amm2", "share_of_atoms": 0.479, "formation_energy_eV_per_atom": -1.936, "structure_is_by_analogy": true}, {"formula": "V5Se8", "space_group": "C2/m", "share_of_atoms": 0.355, "formation_energy_eV_per_atom": -0.987, "structure_is_from": "the Materials Project"}, {"formula": "V2Se9", "space_group": "C2/c", "share_of_atoms": 0.166, "formation_energy_eV_per_atom": -0.471, "structure_is_from": "the Materials Project"}], "energy_above_that_mixture_meV_per_atom": 119}, "structure": {"cell": {"a": 6.688, "b": 6.987, "c": 7.163, "alpha": 85.69, "beta": 90.3, "gamma": 81.68}, "sites": [["Y", "2i", 0.2033, 0.1986, 0.0611], ["V", "2i", 0.2982, 0.7641, 0.8056], ["Se", "2i", 0.0749, 0.038, 0.7288], ["Se", "2i", 0.1039, 0.5242, 0.7706], ["Se", "2i", 0.4006, 0.7784, 0.1067], ["Se", "2i", 0.4362, 0.2524, 0.3828]], "relaxed_in": "r²SCAN+rVV10", "before_relaxation": {"source": "a calculated one from the Open Quantum Materials Database", "space_group": "P-1", "cell": {"a": 6.673, "b": 7.045, "c": 7.471, "alpha": 87.05, "beta": 89, "gamma": 82.05}, "sites": [["Y", "2i", 0.1985, 0.199, 0.0556], ["V", "2i", 0.3055, 0.7618, 0.8126], ["Se", "2i", 0.0822, 0.0301, 0.7336], ["Se", "2i", 0.1135, 0.5175, 0.7801], ["Se", "2i", 0.3952, 0.7841, 0.1036], ["Se", "2i", 0.4204, 0.2555, 0.3677]]}}, "notes_on_the_results": {"notes": ["DFT reaches this structure both by itself and after a learned potential has taken the relaxation's first steps. No distortion of lower symmetry was looked for, except any that an order of spins or orbitals brings, so the crystal may be unstable against one.", "Through its 7 Se, Y shares edges with 3 Y and 3 V, and a corner with 1 V. Through its 4 Se, V shares edges with 3 Y, and a corner with 1 Y.", "The strongest bonds, judged by their lengths, form layers, and the shortest contact between those is Se–Se at 3.52 Å.", "The formation energy is relative to hcp Y (ferromagnetic in r²SCAN+rVV10, unlike the real metal; the moments lower that metal by about 40 meV per Y atom), bcc V and trigonal Se.", "No moments survive from a start with parallel spins.", "The band gap is indirect, from a point near k = (0.44, 0, −0.17) to the zone-boundary point k = (0, 0, 0.5). The least direct gap lies at a point near k = (0.17, 0.05, 0.34). Here k is in the reciprocal axes of the conventional cell."]}, "run_times": {"relaxation_and_ground_state": ["The learned potential PET-OMat, first guess at the structure, which DFT may not use (12 atoms): 13 s on 4 vCPUs (AMD EPYC).", "r²SCAN+rVV10 single point, 2 runs (12 atoms, 36 k-points, spin-polarised): 11 to 13 s each on 16 vCPUs (AMD EPYC).", "r²SCAN+rVV10 relaxation, 5 runs (12 atoms): from 8 s (36 k-points, 2 steps) to 19 s (36 k-points, 9 steps) on 16 vCPUs (AMD EPYC), summing to 66 s.", "r²SCAN+rVV10 single point with band energies, 3 runs (12 atoms, 36 k-points): from 7 s (bands at 15 k-points) to 16 s (bands at 130 k-points) on 16 vCPUs (AMD EPYC), summing to 35 s.", "Together these used 34 vCPU-minutes."]}}